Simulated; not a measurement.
{"formula": "Mn2Al3Si3O11(OH)3", "space_group": "P2_1/m", "property": "the elastic constants, and the bulk, shear and Young's moduli", "method": {"name": "small strains, starting from the crystal as relaxed in revPBE+D3", "program": "our DFT code", "run_in": "revPBE+D3", "as_run": ["Our DFT code strained the relaxed crystal, in revPBE+D3."], "in_general": "The cell is strained slightly along each independent direction, its atoms are relaxed, and the elastic constants are read from the stresses, in the ground state's own method and magnetic order. The moduli are Hill's means for a dense polycrystal at 0 K. They say how a perfect crystal gives at first, and nothing of when it yields or breaks. Our DFT code, VASP or ABINIT gives the forces and stresses, and our own scripts fit the constants to them. Outside our DFT code they also relax the atoms, and they correct VASP's stress for its cutoff.", "caveats": ["This is ideal sursassite. The mineral also holds some Ca, Mg and Fe."]}, "notes": ["Our DFT code strained the relaxed crystal, in revPBE+D3."], "caution": "Some of these results are doubtful; see the notes after them.", "values": {"bulk_modulus_in_GPa": 137, "shear_modulus_in_GPa": 79, "Young's_modulus_in_GPa": 199}, "structure": {"cell": {"a": 8.654, "b": 5.765, "c": 9.673, "beta": 109.01}, "sites": [["Mn", "2e", 0.2479, 0.25, 0.3289], ["Mn", "2e", 0.3354, 0.25, 0.6879], ["Al", "2a", 0, 0, 0], ["Al", "2b", 0.5, 0, 0], ["Al", "2c", 0, 0, 0.5], ["H", "2e", 0.0544, 0.25, 0.7357], ["H", "2e", 0.2104, 0.25, 0.9701], ["H", "2e", 0.4466, 0.25, 0.1775], ["Si", "2e", 0.6553, 0.25, 0.4867], ["Si", "2e", 0.7076, 0.25, 0.805], ["Si", "2e", 0.8062, 0.25, 0.1947], ["O", "2e", 0.0578, 0.25, 0.6328], ["O", "2e", 0.0899, 0.25, 0.923], ["O", "2e", 0.4099, 0.25, 0.0672], ["O", "2e", 0.4921, 0.25, 0.348], ["O", "2e", 0.5729, 0.25, 0.8942], ["O", "2e", 0.5872, 0.25, 0.6308], ["O", "2e", 0.9103, 0.25, 0.0801], ["O", "2e", 0.9515, 0.25, 0.3601], ["O", "4f", 0.1839, 0.5149, 0.1708], ["O", "4f", 0.2292, 0.5122, 0.5009], ["O", "4f", 0.3096, 0.5208, 0.8309]], "relaxed_in": "revPBE+D3", "starting_structure": "a measured one from the Crystallography Open Database"}, "notes_on_the_results": {"notes": ["Elastic constants in GPa (atoms relaxed under strains of about 1%, x along a and y in the plane of a and b, averaged over magnetic domains): C₁₁ = 224, C₁₂ = 89.2, C₁₃ = 81.3, C₂₂ = 282, C₂₃ = 65.2, C₃₃ = 269, C₄₄ = 61.9, C₅₅ = 78.8, C₆₆ = 86.5, C₁₅ = 20.4, C₂₅ = 14.2, C₃₅ = −2.3, C₄₆ = 15.1.", "A polycrystal, by Hill's mean: bulk modulus 137 GPa, shear modulus 79.0 GPa, Young's modulus 199 GPa, Poisson's ratio 0.26."], "on_the_method": {"caveats": ["D3's coefficients change steeply with this crystal's size, which may have given it a false cell, energy, modulus or magnetic order."]}}, "run_times": {"this_calculation": ["Our DFT code, revPBE+D3 relaxation in a fixed cell for the elastic constants, 13 runs (100 atoms, 24 k-points, spin-polarised): from 68 s (5 steps) to 5.3 min (6 steps) on 16 vCPUs, summing to 31 min."]}}